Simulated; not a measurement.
{"formula": "Ba3SrGe2", "space_group": "Ibam", "property": "effective masses", "method": {"name": "r²SCAN without spin–orbit coupling or phonons, as the bare bands' conductivity masses, averaged over each edge's carriers at 300 K", "program": "The DFT code and BoltzTraP2 26.3.1"}, "notes": ["A carrier's mass is the harmonic mean over directions.", "The distance to the next band is the least at one k-point, among the states within 0.1 eV of the edge."], "caution": "Some of these results are doubtful; see the notes after them.", "values": {"electron_mass_mₑ": 0.14, "electron_masses_by_direction_mₑ": {"along a": 0.09, "along c": 0.1, "along b": 1.2}, "electron_density_of_states_mass_mₑ": 0.18, "effective_density_of_conduction_states_at_300_K_per_cm3": 1.9e+18, "conduction_bottom_at": "Γ", "distance_to_the_next_conduction_band_eV": 0.37, "hole_mass_mₑ": 0.43, "hole_masses_by_direction_mₑ": {"along a": 0.29, "along c": 0.37, "along b": 1.2}, "hole_density_of_states_mass_mₑ": 0.76, "effective_density_of_valence_states_at_300_K_per_cm3": 1.7e+19, "valence_top_at": "Γ", "distance_to_the_next_valence_band_eV": 0.0}, "structure": {"cell": {"a": 7.678, "b": 16.413, "c": 7.502}, "sites": [["Ba", "4a", 0, 0, 0.25], ["Ba", "8j", 0.2177, 0.311, 0], ["Sr", "4b", 0.5, 0, 0.25], ["Ge", "8j", 0.2341, 0.6165, 0]], "relaxed_in": "r²SCAN", "starting_structure": "a calculated one from the Alexandria database"}, "ground_state": {"method": "r²SCAN", "program": "dft", "energy_above_hull_meV_per_atom": 54, "magnetic_order": "none"}, "notes_on_the_results": {"notes": ["The gap of these bands, 0.11 eV, is well under HSE06's with spin–orbit coupling, 0.23, so a light band's mass is probably too light.", "The remaining notes are on the crystal's structure and ground state.", "In r²SCAN, a gap as narrow as this crystal's is often half the real one, or less."], "on_the_method": {"known_error": "These bands' gap is far from HSE06's, which our tests don't cover, and a light band's mass can then be off by a factor of two or more."}}, "run_times": {"this_property": ["r²SCAN single point with band energies (12 atoms, 48 k-points, bands at 26 k-points): 24 s on 4 vCPUs (AMD EPYC).", "r²SCAN single point with band energies, 5 runs (12 atoms, 48 k-points): from 17 s (bands at 103 k-points) to 33 s (bands at 320 k-points) on 16 vCPUs (AMD EPYC), summing to 2.3 min.", "BoltzTraP2, band interpolation and Boltzmann transport (12 atoms, 4 bands, 478 irreducible k-points): 9 s on 4 vCPUs (AMD EPYC).", "Together these used 39 vCPU-minutes."]}}